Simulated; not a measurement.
{"formula": "Y2Cr2Co15", "space_group": "R-3m", "property": "Bader charges", "method": {"name": "r²SCAN, with Bader's analysis of the density", "program": "our DFT code", "known_error": "In our tests on over 100 crystals, our DFT code's and VASP's mean charges of an element differed by 0.01 e in the median, and by about 0.3 e at most, in perchlorates, where our DFT code's match a calculation with all the electrons."}, "notes": ["Sites are numbered by element in the order of the structure's list, and are given only where an element's atoms differ by 0.05 e or more.", "A Bader charge is not an oxidation state: in a salt it's usually smaller, and in an alloy it also counts how the atoms share the space.", "Our own script averages the atoms' charges, and gives any maximum of the density on a bond between two like atoms of a non-metal or metalloid to those atoms.", "Electrons between the atoms, as in an electride, count as an atom's unless the density has a maximum there.", "The remaining notes are on the crystal's structure and ground state.", "r²SCAN puts the magnetic metals Cr, Fe and Co too low in energy beside many of their compounds, so one that has been made can seem unstable, most of all where that element is among its competing phases.", "r²SCAN can give a metal moments that are too large, or that the real one lacks, and can choose the wrong order."], "values": {"mean_charges_e": {"Y": 1.69, "Cr": 0.48, "Co": -0.29}, "charges_of_unlike_sites_e": {"Co1": -0.33, "Co2": -0.23, "Co3": -0.33}, "mean_basin_volumes_Å3": {"Y": 14.0, "Cr": 10.8, "Co": 12.8}}, "structure": {"cell": {"a": 8.308, "c": 12.101}, "sites": [["Y", "6c", 0, 0, 0.341], ["Cr", "6c", 0, 0, 0.0788], ["Co", "9d", 0.5, 0, 0.5], ["Co", "18f", 0.3021, 0, 0], ["Co", "18h", 0.1657, 0.8343, 0.1743]], "relaxed_in": "r²SCAN", "starting_structure": "a calculated one from the Alexandria database"}, "ground_state": {"method": "r²SCAN", "program": "our DFT code", "energy_above_hull_meV_per_atom": 72, "magnetic_order": "ferrimagnetic"}, "run_times": {"this_property": ["Our DFT code, r²SCAN single point with Bader charges (19 atoms, 400 k-points, spin-polarised): 1.8 min on 16 vCPUs (Intel Xeon)."]}}